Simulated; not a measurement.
{"formula": "TlSO3Cl", "space_group": "R-3m", "property": "band gap", "method": {"name": "HSE06, without phonons or spin–orbit coupling, but for the values that name the coupling", "program": "dft", "known_error": "In our tests on crystals other than halides to which it gave 4 to 6 eV, HSE06 missed 14 measured band gaps by 0.4 eV on average, nearly always too narrow, and 28 edges of absorption by as much, either way."}, "notes": ["HSE06's band edges were sought on its k-mesh, at points where the ground state's bands lie at or near their edges, and where its own levels pointed to a narrower gap. So a place that symmetry doesn't fix is usually taken from those bands, and is only rough.", "The change that spin–orbit coupling makes to the gap is from HSE06 made self-consistent with it.", "In our tests on five halides of Tl or Pb, HSE06's gap with the coupling was 0.4 to 1.0 eV narrower than the measured one.", "Coordinates of k are in the reciprocal axes of the conventional cell."], "structure": {"cell": {"a": 5.913, "c": 22.329}, "sites": [["Tl", "3a", 0, 0, 0], ["Tl", "3b", 0, 0, 0.5], ["S", "6c", 0, 0, 0.2471], ["Cl", "6c", 0, 0, 0.3446], ["O", "18h", 0.138, 0.862, 0.7665]], "relaxed_in": "r²SCAN", "starting_structure": "a calculated one, made by putting other elements into a structure from the Materials Project or the Crystallography Open Database and relaxing it with the learned potential PET-OMat"}, "values": {"band_gap_eV": 5.0, "gap_type": "indirect", "valence_top_at": "zone-boundary point k = (0, 0.5, 1)", "conduction_bottom_at": "near k = (0, 0, 1)", "least_direct_gap_eV": 5.07, "least_direct_gap_at": "zone-boundary point k = (0, 0.5, 1)", "band_gap_with_spin_orbit_eV": 4.87, "least_direct_gap_with_spin_orbit_eV": 4.94}, "ground_state": {"method": "r²SCAN", "program": "dft", "energy_above_hull_meV_per_atom": 0, "band_gap_eV": 4.28, "band_gap_with_spin_orbit_eV": 4.16, "magnetic_order": "none"}, "notes_on_the_results": {"notes": ["The remaining notes are on the crystal's structure and ground state.", "The crystal's relaxation began in space group R32 with 12 atoms in the primitive cell, and ended within 0.03 Å of the higher symmetry of space group R-3m."]}, "run_times": {"this_property": ["HSE06 single point with band energies, 2 runs (12 atoms, 25 k-points): 36 s (bands at 4 k-points) and 39 s (bands at 7 k-points) on 16 vCPUs (Intel Xeon).", "HSE06+SOC single point with band energies (12 atoms, 25 k-points, bands at 4 k-points): 5.7 min on 16 vCPUs (Intel Xeon).", "Together these used 1.8 vCPU-hours."]}}